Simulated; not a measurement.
{"formula": "NaBe2In3F8", "space_group": "P-3m1", "property": "relaxed structure and formation energy", "method": {"name": "r²SCAN", "program": "dft", "known_error": "On oxides and halides in our tests, it missed measured formation enthalpies by 0.07 eV per atom and volumes by 1% on average. Its competing phases and elements may have used any of our builds. Put on one zero, their energies agreed within 0.13 meV per atom in nine of ten, but about one magnetic run in fifty ended in another state."}, "notes": ["A learned potential took the relaxation's first steps, and DFT finished it. No distortion of lower symmetry was looked for, except any that an order of spins or orbitals brings, so the crystal may be unstable against one.", "The hull is built from a list of measured and predicted phases of these elements, in the same method. Most of those were relaxed by a learned potential and then loosely by DFT, which in a few left the potential's cell as it was.", "A label such as In1 counts that element's sites, in the structure's order.", "The formation energy is relative to bcc Na, hcp Be, tetragonal In and F₂ molecules.", "Our list of phases has no other structure of this formula, so none was compared.", "The gap of a halide in r²SCAN is typically 25 to 35% too narrow, by our tests."], "values": {"formation_energy_eV_per_atom": -2.681, "energy_above_hull_meV_per_atom": 63, "cohesive_energy_eV_per_atom": 4.32, "band_gap_eV": 3.26, "gap_is_direct": false, "least_direct_gap_eV": 3.31, "density_g_per_cm3": 4.26, "volume_Å3_per_atom": 14.96, "magnetic_order": "none", "dimensions_of_bonding": 3, "is_polar": false, "nearest_neighbours_Å": {"Be–F": 1.55, "Na–F": 2.36, "In–F": 2.39}, "neighbours": {"Na": "6 F at 2.36 Å [NaF₆ octahedron, angles 84 to 96°]", "Be": "4 F (1 at 1.55 and 3 at 1.57 Å) [BeF₄ tetrahedron]", "In1": "12 F (6 at 2.86 and 6 at 3.30 Å)", "In2": "7 F (1 at 2.39 and 6 at 2.86 Å) [3 more F at 3.31 Å]", "F1": "1 Be at 1.55 Å and 4 In (1 at 2.39 and 3 at 3.30 Å)", "F2": "1 Be at 1.57 Å, 1 Na at 2.36 Å and 3 In at 2.86 Å"}, "shortest_distances_of_other_pairs_Å": {"Be–In": 3.35, "Na–In": 3.6, "Na–Be": 3.87, "In–In": 3.99}, "lowest_mixture_of_other_formulas": [{"formula": "BeF2", "space_group": "P3_121", "share_of_atoms": 0.429, "formation_energy_eV_per_atom": -3.503, "structure_is_from": "the Materials Project"}, {"formula": "NaInF4", "space_group": "P2_1", "share_of_atoms": 0.429, "formation_energy_eV_per_atom": -2.9, "structure_is_from": "our own calculations"}, {"formula": "In", "share_of_atoms": 0.143}], "energy_above_that_mixture_meV_per_atom": 63}, "structure": {"cell": {"a": 5.71, "c": 7.417}, "sites": [["Na", "1a", 0, 0, 0], ["Be", "2d", "1/3", "2/3", 0.2725], ["In", "1b", 0, 0, 0.5], ["In", "2d", "1/3", "2/3", 0.8039], ["F", "2d", "1/3", "2/3", 0.4813], ["F", "6i", 0.184, 0.816, 0.2026]], "relaxed_in": "r²SCAN", "before_relaxation": {"source": "a calculated one, made by putting other elements into a structure from the Materials Project or the Crystallography Open Database and relaxing it with the learned potential PET-OMat", "space_group": "P-3m1", "cell": {"a": 5.832, "c": 7.55}, "sites": [["Na", "1a", 0, 0, 0], ["Be", "2d", "1/3", "2/3", 0.2682], ["In", "1b", 0, 0, 0.5], ["In", "2d", "1/3", "2/3", 0.8005], ["F", "2d", "1/3", "2/3", 0.4755], ["F", "6i", 0.1851, 0.8149, 0.1985]]}}, "notes_on_the_results": {"notes": ["Through its 6 F, Na shares faces with 2 In, edges with 6 In, and corners with 6 Be. Through its 4 F, Be shares edges with 6 In, and corners with 3 Na and 1 In. Through its 12 F, In1 shares faces with 2 Na and 6 In, and edges with 6 Be and 6 In. Through its 7 F, In2 shares faces with 3 In, edges with 3 Na and 3 Be, and corners with 1 Be and 6 In.", "No moments survive from a start with parallel spins.", "The band gap is indirect, from a point near k = (0.31, 0.29, 0.5) to L. The least direct gap lies at L. Here k is in the reciprocal axes of the conventional cell."]}, "run_times": {"relaxation_and_ground_state": ["The learned potential PET-MAD, first guess at the structure, which DFT may not use (14 atoms): 12 s on 4 vCPUs (AMD EPYC).", "r²SCAN single point (14 atoms, 48 k-points, spin-polarised): 8 s on 4 vCPUs (AMD EPYC).", "r²SCAN relaxation (14 atoms, 48 k-points, 7 steps): 7 s on 4 vCPUs (AMD EPYC).", "r²SCAN relaxation (14 atoms, 240 k-points, 2 steps): 6 s on 16 vCPUs (Intel Xeon).", "r²SCAN single point with band energies, 5 runs (14 atoms, 48 k-points): from 5 s (bands at 23 k-points) to 10 s (bands at 19 k-points) on 4 vCPUs, summing to 35 s.", "Together these used 5.7 vCPU-minutes."]}}